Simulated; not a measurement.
{"formula": "Lu3CdN", "space_group": "Pm-3m", "property": "Bader charges", "method": {"name": "r²SCAN, with Bader's analysis of the density", "program": "our DFT code", "known_error": "In our tests on over 100 crystals, our DFT code's and VASP's mean charges of an element differed by 0.01 e in the median, and by about 0.3 e at most, in perchlorates, where our DFT code's match a calculation with all the electrons."}, "notes": ["A Bader charge is not an oxidation state: in a salt it's usually smaller, and in an alloy it also counts how the atoms share the space.", "Our own script averages the atoms' charges, and gives any maximum of the density on a bond between two like atoms of a non-metal or metalloid to those atoms.", "Electrons between the atoms, as in an electride, count as an atom's unless the density has a maximum there."], "caution": "The crystal's structure or ground state is in some doubt; see the notes after the results.", "values": {"mean_charges_e": {"Lu": 1.45, "Cd": -2.31, "N": -2.05}, "mean_basin_volumes_Å3": {"Lu": 16.7, "Cd": 37.4, "N": 14.4}}, "structure": {"cell": {"a": 4.67}, "sites": [["Lu", "3c", 0, 0.5, 0.5], ["Cd", "1a", 0, 0, 0], ["N", "1b", 0.5, 0.5, 0.5]], "relaxed_in": "r²SCAN", "starting_structure": "a calculated one, made by putting other elements into a structure from the Materials Project or the Crystallography Open Database and relaxing it with the learned potential PET-OMat"}, "ground_state": {"method": "r²SCAN", "program": "our DFT code", "energy_above_hull_meV_per_atom": 0, "magnetic_order": "none"}, "notes_on_the_results": {"notes": ["The remaining notes are on the crystal's structure and ground state.", "The ground state's bands, in r²SCAN, touch or overlap only slightly, and that functional can close a real gap."]}, "run_times": {"this_property": ["Our DFT code, r²SCAN single point with Bader charges (5 atoms, 864 k-points): 16 s on 4 vCPUs (Intel Xeon)."]}}